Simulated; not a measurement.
{"formula": "Ti7NbN8", "space_group": "Fm-3m", "property": "plasma frequency and Fermi velocity", "method": {"name": "r²SCAN", "program": "The DFT code and BoltzTraP2 26.3.1", "known_error": "In our tests on 28 metals, its plasma frequencies missed the measured ones by 13% in the median and were mostly too high, most of all in the magnets Fe and FeSn, at 1.7 and 2.6 times the measured."}, "notes": ["BoltzTraP2 interpolated the bands from 2024 irreducible k-points. The sums over the Fermi surface are at 300 K, without spin–orbit coupling. The plasma frequency is Drude's, unscreened. All electrons are taken to have one mean free path λ, which isn't calculated. Correlations that make electrons heavier are left out."], "structure": {"cell": {"a": 8.515}, "sites": [["Ti", "4a", 0, 0, 0], ["Ti", "24d", 0, 0.25, 0.25], ["Nb", "4b", 0.5, 0.5, 0.5], ["N", "8c", 0.25, 0.25, 0.25], ["N", "24e", 0.2461, 0, 0]], "relaxed_in": "r²SCAN", "starting_structure": "an ordered model of a disordered alloy, made by putting other elements into a structure from the Materials Project or the Crystallography Open Database and relaxing it with the learned potential PET-OMat"}, "values": {"plasma_frequency_eV": 6.97, "rms_fermi_velocity_1e5_m_per_s": 6.62, "resistivity_times_mean_free_path_1e-16_ohm_m2": 6.93}, "ground_state": {"method": "r²SCAN", "program": "dft", "energy_above_hull_meV_per_atom": 27, "magnetic_order": "none"}, "run_times": {"this_property": ["r²SCAN single point with band energies, 2 runs (16 atoms, 7×7×7 k-mesh): 9 s (bands at 29 k-points) and 12 s (bands at 56 k-points) on 4 vCPUs (AMD EPYC).", "r²SCAN single point with band energies, 10 runs (16 atoms, 7×7×7 k-mesh): from 6 s (bands at 120 k-points) to 30 s (bands at 1,012 k-points) on 16 vCPUs (AMD EPYC), summing to 2.6 min.", "BoltzTraP2, band interpolation and Boltzmann transport, 6 runs (16 atoms): from 9 s (9 bands, 56 irreducible k-points) to 64 s (9 bands, 2,024 irreducible k-points) on 4 vCPUs (Intel Xeon), summing to 2.2 min.", "Together these used 52 vCPU-minutes."]}}